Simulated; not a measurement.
{"formula": "Tl2Ag2GeTe4", "space_group": "Fmm2", "property": "effective masses", "method": {"name": "r²SCAN+rVV10 without spin–orbit coupling or phonons, as the bare bands' conductivity masses, averaged over each edge's carriers at 300 K", "program": "The DFT code and BoltzTraP2 26.3.1"}, "notes": ["A carrier's mass is the harmonic mean over directions.", "The distance to the next band is the least at one k-point, among the states within 0.1 eV of the edge.", "Spin–orbit coupling on its heavy atoms can change the masses markedly.", "Coordinates of k are in the reciprocal axes of the conventional cell.", "The remaining notes are on the crystal's structure and ground state.", "r²SCAN+rVV10 puts Cu's and Ag's filled d levels too high, so such a compound's gap is typically 0.6 to 1.1 eV too narrow, and can close."], "caution": "Some of these results are doubtful; see the notes after them.", "structure": {"cell": {"a": 11.772, "b": 12.237, "c": 7.399}, "sites": [["Tl", "8b", 0.25, 0.25, 0], ["Ag", "8c", 0, 0.1161, 0.097], ["Ge", "4a", 0, 0, 0.5175], ["Te", "8c", 0, 0.1677, 0.7352], ["Te", "8d", 0.1749, 0, 0.2983]], "relaxed_in": "r²SCAN+rVV10", "starting_structure": "a calculated one, made by putting other elements into a structure from the Materials Project or the Crystallography Open Database and relaxing it with the learned potential PET-OMat"}, "values": {"electron_mass_mₑ": 0.22, "electron_masses_by_direction_mₑ": {"along a": 0.21, "along c": 0.21, "along b": 0.23}, "electron_density_of_states_mass_mₑ": 0.32, "effective_density_of_conduction_states_at_300_K_per_cm3": 4.6e+18, "conduction_bottom_at": "near k = (1, 0, 0.24)", "distance_to_the_next_conduction_band_eV": 1.19, "hole_mass_mₑ": 0.35, "hole_masses_by_direction_mₑ": {"along b": 0.14, "along c": 0.93, "along a": 2.5}, "hole_density_of_states_mass_mₑ": 0.69, "effective_density_of_valence_states_at_300_K_per_cm3": 1.4e+19, "valence_top_at": "zone-boundary point k = (1, 1, 0)", "distance_to_the_next_valence_band_eV": 0.25}, "ground_state": {"method": "r²SCAN+rVV10", "program": "dft", "energy_above_hull_meV_per_atom": 0, "magnetic_order": "none"}, "notes_on_the_results": {"notes": ["The gap of these bands, 0.30 eV, is well under HSE06's with spin–orbit coupling, 0.57, so a light band's mass is probably too light."], "on_the_method": {"known_error": "These bands' gap is far from HSE06's, which our tests don't cover, and a light band's mass can then be off by a factor of two or more."}}, "run_times": {"this_property": ["r²SCAN+rVV10 single point with band energies, 6 runs (9 atoms, 105 k-points): from 15 s (bands at 191 k-points) to 74 s (bands at 320 k-points) on 16 vCPUs, summing to 3.4 min.", "BoltzTraP2, band interpolation and Boltzmann transport (9 atoms, 6 bands, 706 irreducible k-points): 22 s on 4 vCPUs (AMD EPYC).", "Together these used 55 vCPU-minutes."]}}